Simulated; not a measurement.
{"formula": "Mg(VO)2(PO4)2", "space_group": "P2_1/c", "property": "surface energy and band edges", "of": {"face": "(1 1 -1)", "terminations": ["O (out of VO), with V at 0.74 Å, O at 0.97 Å, half a plane of O at 1.30 Å, O at 1.94 Å, 2 O at 2.13 Å, P at 2.30 Å, V (out of VO) at 2.51 Å and O at 2.66 Å beneath it as cut", "O (out of VO), with V at 0.74 Å, O at 0.97 Å, half a plane of O at 1.30 Å, O at 1.94 Å, 2 O at 2.14 Å, P at 2.30 Å, V (out of VO) at 2.51 Å and O at 2.66 Å beneath it as cut"]}, "method": {"name": "r²SCAN+U (U = 1 eV on V) on a slab", "program": "dft"}, "notes": ["The cut isn't flat, but goes round some atoms.", "The cut breaks 9.4 V–O (2.05 to 2.27 Å) and 7.1 Mg–O (2.05 to 2.07 Å) bonds per nm², for the two new faces together.", "The slab's two sides differ, so its energy and stress are their means, and any pair of numbers is in the order of the terminations.", "In the slab, the orbitals that have a U started from the crystal's own filling. The free atoms were slightly shaken. The outer ions' other fillings weren't searched, and one may lie lower.", "The slab is bare and stoichiometric. A learned potential (PET-OMat) chose its cut and starting positions, from which r²SCAN+U relaxed it.", "The remaining notes are on the crystal's structure and ground state.", "r²SCAN+U can choose the wrong magnetic order, or give one to a crystal that really has none.", "A U can give moments to a compound with one d electron that really has none, as it does the metal SrVO₃, and VO₂, whose ions really pair."], "caution": "Some of these results are doubtful; see the notes after them.", "structure": {"cell": {"a": 6.326, "b": 7.325, "c": 7.367, "beta": 90.28}, "sites": [["Mg", "2a", 0, 0, 0], ["V", "4e", 0.2588, 0.2197, 0.6702], ["P", "4e", 0.2503, 0.6211, 0.8741], ["O", "4e", 0.0582, 0.7489, 0.382], ["O", "4e", 0.2208, 0.0051, 0.2073], ["O", "4e", 0.2318, 0.1621, 0.8857], ["O", "4e", 0.2621, 0.508, 0.0471], ["O", "4e", 0.4438, 0.744, 0.8542]], "relaxed_in": "r²SCAN+U (U = 1 eV on V)", "starting_structure": "a guess, made by putting other elements into another crystal's structure, and relaxing or resizing it with learned potentials", "slab": {"atoms": 90, "thickness_A": 12.1, "surface_cell": {"a": 9.69, "b": 9.68, "gamma": 115.1}}}, "values": {"mean_surface_energy_J_per_m2": null, "ionisation_energy_eV": null, "electron_affinity_eV": null}, "ground_state": {"method": "r²SCAN+U", "program": "dft", "energy_above_hull_meV_per_atom": 0, "magnetic_order": "antiferromagnetic"}, "notes_on_the_results": {"notes": ["The slab, or the cell that it's set against, may not have kept the crystal's state of spins and orbitals. So its figures are unreliable, and none is given as a value."], "on_the_method": {"known_error": "None applies, since it gives no value."}}, "run_times": {"this_property": ["The learned potential PET-OMat, first guess at the structure, which DFT may not use (30 atoms): 9 s on 4 vCPUs (Intel Xeon).", "The learned potential PET-OMat, screening and relaxations of candidate slabs, 4 runs: from 3.8 min (at most 96 atoms, 1 face) to 12 min (at most 200 atoms, 5 faces) on 16 vCPUs, summing to 31 min.", "r²SCAN+U relaxation in a fixed cell, 8 runs (spin-polarised): from 38 s (30 atoms, 54 k-points, 7 steps) to 6.5 min (90 atoms, 4 k-points, cell with vacuum, 17 steps) on 16 vCPUs, summing to 20 min.", "r²SCAN+U single point, 11 runs (spin-polarised): from 15 s (30 atoms, 54 k-points) to 2.3 min (90 atoms, 8 k-points, cell with vacuum) on 16 vCPUs (Intel Xeon), summing to 11 min.", "r²SCAN+U single point with band energies, 3 runs (spin-polarised): from 16 s (30 atoms, 24 k-points, bands at 1 k-point) to 3.7 min (90 atoms, 8 k-points, bands at 17 k-points, cell with vacuum) on 16 vCPUs (Intel Xeon), summing to 6.8 min.", "HSE06 single point with band energies (30 atoms, 24 k-points, bands at 4 k-points, spin-polarised): 75 s on 16 vCPUs (AMD EPYC).", "HSE06 single point, 2 runs (60 atoms, 4 k-points, spin-polarised, cell with vacuum): 59 to 69 min each on 16 vCPUs (Intel Xeon).", "Together these used 53 vCPU-hours.", "These runs were for 3 cuts of its faces together."]}}